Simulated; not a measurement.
{"formula": "Zr6Fe2Ir", "space_group": "Immm", "property": "orbital make-up of the electronic states", "method": {"name": "r²SCAN, with Löwdin's projections of the states", "program": "our DFT code", "known_error": "In our tests on 61 crystals, our DFT code and VASP agreed within 0.05 eV on a centre and 1 point on a share nine times in ten, but another choice of orbitals often changes a share by 10 to 60% of itself, and typically moves a centre by 0.1 eV, or by 0.3 for an early metal's d and 0.7 for a metal's p."}, "notes": ["Our DFT code projects the states on free atoms' orbitals, made orthogonal by Löwdin's method, and our own script averages over energy, so counts and shares are approximate.", "A shell's centre is the mean energy of the middle 80% of its filled states, over all its element's atoms, and its marks are the means around their 10% and 90% points. Its count includes its share of the bonds, so a formally empty shell has one too.", "Energies are from the Fermi level, and states are counted down to −12 eV, or −17 for Zr 4d. A shell may have gaps between its marks, so its centre is a mean and needn't be a level. Weight in a distant band can pull a mark far out, and the centre too.", "Densities of states are of both spins, and are converged to about 5%, except beside narrow peaks and in dips. Those at the Fermi level are averaged over about 0.1 eV, so beside a steep edge they take in its tail.", "The rest of the states lies in shells that aren't named, such as most elements' outer s, or in no orbital, as between the atoms. Most metals' empty p shells aren't projected on, so their neighbours' counts and shares take in part of that weight.", "These states are calculated without spin–orbit coupling, which would split Ir 5d.", "The remaining notes are on the crystal's structure and ground state.", "r²SCAN puts the magnetic metals Cr, Fe and Co too low in energy beside many of their compounds, so one that has been made can seem unstable, most of all where that element is among its competing phases.", "r²SCAN can give a metal moments that are too large, or that the real one lacks, and can choose the wrong order."], "structure": {"cell": {"a": 8.825, "b": 8.78, "c": 8.917}, "sites": [["Zr", "8l", 0, 0.3083, 0.2473], ["Zr", "8m", 0.1972, 0, 0.1716], ["Zr", "8n", 0.2731, 0.3159, 0], ["Fe", "4g", 0, 0.1572, 0], ["Fe", "4i", 0, 0, 0.3824], ["Ir", "2b", 0, 0.5, 0.5], ["Ir", "2d", 0.5, 0, 0.5]], "relaxed_in": "r²SCAN", "starting_structure": "a calculated one from the Alexandria database"}, "values": {"filled_shells": {"Zr 4d": {"electrons_per_atom": 3.1, "centre_eV": -1.98, "lower_mark_eV": -3.9, "upper_mark_eV": -0.4}, "Fe 3d": {"electrons_per_atom": 6.9, "centre_eV": -1.96, "lower_mark_eV": -3.4, "upper_mark_eV": -0.7}, "Ir 5d": {"electrons_per_atom": 7.9, "centre_eV": -3.23, "lower_mark_eV": -4.0, "upper_mark_eV": -1.8}}, "states_at_the_fermi_level_per_eV_per_atom": 0.82, "mean_states_per_eV_per_atom_in_ranges_from_the_fermi_level": {"−1.5 to 0 eV": 1.03, "−0.3 to 0 eV": 0.84, "0 to 0.3 eV": 0.81, "0 to 1.5 eV": 1.14}, "shares_at_the_fermi_level_percent": {"Zr 4d": 65, "Fe 3d": 15, "Ir 5d": 3, "the rest": 16}, "states_at_the_fermi_level_per_eV_per_atom_of_its_element": {"Zr 4d": 0.8, "Fe 3d": 0.56, "Ir 5d": 0.22}}, "ground_state": {"method": "r²SCAN", "program": "our DFT code", "energy_above_hull_meV_per_atom": 105, "magnetic_order": "antiferromagnetic"}, "notes_on_the_results": {"notes": ["Within 1.5 eV of the Fermi level the density of states, per eV and atom and averaged over about 0.1 eV, is highest (1.46) at +1.20 eV. Within 1.5 eV of the Fermi level it is lowest (0.79) at +0.20 eV."]}, "run_times": {"this_property": ["Our DFT code, r²SCAN single point with density of states (36 atoms, 4×4×4 k-mesh, 8×8×8 k-mesh for the density of states, spin-polarised): 11 min on 16 vCPUs (Intel Xeon)."]}}